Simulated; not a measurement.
{"step": "SiH2N(CH3)2* → SiHN(CH3)2* + H*", "face": "C49-TiSi₂(021)", "about": "Part of a network of reactions for the thermal atomic layer deposition of TiSi2 on itself. The slab was cut from the crystal at rev-vdW-DF2's lattice (a = 3.537, b = 13.585, c = 3.572 Å), and is 8.6 Å thick, with its lowest 56% of atoms held and Si outermost. In rev-vdW-DF2 it had the lowest surface energy, by only 0.1%, of 34 endings of 9 low-index faces that aren't polar, each in its smallest cell, at chemical potentials midway between those of the film's equilibria with its two neighbouring solids. In rev-vdW-DF2's tests of this slab with Cl, CO and an adatom, a finer k-mesh than the energies' moved an energy of adsorption by up to 0.010 eV (0.7%), a wider cell (where the site was the same) by 0.01 eV (0.8%), and more held layers by 0.04 eV (3.3%), where the percentages are of those energies' mean size. By rev-vdW-DF2's static energies this ending would take up more Si even at the film's Si-poor limit, so a lone fragment here binds to a face that would probably be partly covered. The solid TiSi2 of a cycle's reactions is the usual form, against which this one's static energy is -0.015 eV an atom in rev-vdW-DF2. The film is taken to be this form of the crystal, though it may grow in another, or be amorphous.", "method": "Plane-wave PAW DFT in our DFT code. rev-vdW-DF2 made the structures and vibrations, from starts that learned potentials proposed, and r²SCAN+rVV10, optB88-vdW and RPBE are single points on those structures. optB88-vdW is close kin to rev-vdW-DF2, so their agreement shows little, and RPBE has no dispersion, so it binds large fragments too weakly. A star marks what is adsorbed. Each fragment is alone in its cell on a clean face, where a film that grows is crowded and rough. Energies are electronic, with no zero-point energy unless they say so. The slab is Ti30Si60, with its lowest 50 atoms held, in a cell of 1.36 nm² by 25 Å, with a dipole correction. Its k-mesh is 2×2 shifted for structures and 3×3 for energies, which are extrapolated from a Gaussian smearing of 0.2 eV. Each energy had a search for lower electronic states. rev-vdW-DF2's also tested for a magnet, and the other methods have spin only where it found one. Wavenumbers are with the slab held still, so by the reduced mass the stretch of a bond to one of its atoms is too low, by up to about half where that atom is much the lighter. Reactants and products are each at their lowest found, and apart, from runs that aren't among those timed here. Atoms count as bonded within 1.22 times the sum of their covalent radii plus 0.1 Å, and hollows of different stacking aren't told apart.", "search": "The learned potential PET-MAD began 18 scans and 40 guesses with the bonds half made, and refined the lowest, which it also tried at 24 other places. Another learned potential climbed from 32 copies of the lowest tops. DFT tried 3 of the lowest paths, and a lower one may exist. Moves between sites and conformers are taken to be faster than the step. One calculator jumped between all these structures, which is the likely cause of any warning on its trajectory's energy.", "known_errors": ["Against 15 barriers of small molecules on Ru, Rh, Ir and NiAl, derived from measurements (three are those of functionals that match molecular beams, one of them RPBE), the mean absolute error was 0.41 eV (46% of the mean size) in rev-vdW-DF2, 0.50 (55%) in r²SCAN+rVV10, 0.35 (39%) in optB88-vdW and 0.16 (18%) in RPBE. On average rev-vdW-DF2 put the 7 from the gas 0.56 eV (77%) too low, the 5 splittings on the surface 0.29 eV (31%) too low and the 3 recombinations 0.28 eV (22%) too high. In rev-vdW-DF2, 29 differences between them of over 0.2 eV (0.87 on average) were 58% off, and 86% had the right sign. So rev-vdW-DF2 missed our pass mark (0.2 eV and 25%, with differences under 50% off and 85% right in sign). RPBE met it. Trends between faces are barely tested. No measured case had a halogen, a precursor or a large ligand, or was on Mo or a silicide.", "A random 162 steps were searched again on PET-MAD alone, about three times as hard and from another seed. In rev-vdW-DF2 its top was over 0.1 eV lower (about 14% of a typical barrier) in 24, and that much higher in 11. Only 10 of the lower ones were converged saddles that lead to the products, and those were at most 0.5 eV lower.", "As a test of the program alone, VASP made r²SCAN+rVV10 single points on the same structures for 1099 steps of smaller fragments without spin. Its barriers differed from our DFT code's by a mean 0.004 eV (0.6% of their mean size), and by at most 0.03."], "outcome": "The top is a saddle that was converged on DFT's forces, with a negative curvature along its mode. DFT relaxations from its two sides gave the structures before and after it. Those could stop at 0.05 eV/Å, so either may be a shelf and no true minimum.", "top_above_the_reactants_eV": {"rev-vdW-DF2": 0.34, "r²SCAN+rVV10": 0.27, "optB88-vdW": 0.33, "RPBE": 0.19, "range": "0.15 eV, 53% of their mean size (0.07 eV without RPBE)"}, "reaction_energy_eV": {"rev-vdW-DF2": -0.31, "r²SCAN+rVV10": -0.43, "optB88-vdW": -0.34, "RPBE": -0.53, "range": "0.22 eV, 55% of their mean size (0.12 eV without RPBE)", "signs": "agree"}, "rates": {"about": "By transition-state theory, at kT/h over the highest in free energy of the top and the two sides, with no tunnelling, diffusion or count of equivalent paths. Where two fragments meet, a constant is per site, and is to be multiplied by both coverages. The adsorbate's atoms vibrate harmonically on a rigid slab, with imaginary modes and those under 50 cm⁻¹ raised to that, which understates the entropy of what is loosely bound.", "°C": [200, 300, 400], "forward": {"rev-vdW-DF2_zero_point_change_to_the_top_eV": -0.08, "rev-vdW-DF2_prefactor_over_the_top_at_300_°C_per_s": "8.1e+12", "log10_rate_constant_per_s": {"rev-vdW-DF2": [10.0, 10.6, 11.0], "r²SCAN+rVV10": [10.8, 11.2, 11.5], "optB88-vdW": [10.2, 10.7, 11.1], "RPBE": [11.6, 11.9, 12.1], "range": [1.6, 1.3, 1.1], "range_without_RPBE": [0.8, 0.6, 0.5]}}, "backward": {"rev-vdW-DF2_zero_point_change_to_the_top_eV": -0.02, "rev-vdW-DF2_prefactor_over_the_top_at_300_°C_per_s": "3.9e+12", "log10_rate_constant_per_s": {"rev-vdW-DF2": [5.8, 7.0, 7.9], "r²SCAN+rVV10": [5.3, 6.6, 7.5], "optB88-vdW": [5.7, 6.9, 7.8], "RPBE": [5.1, 6.4, 7.3], "range": [0.7, 0.6, 0.6], "range_without_RPBE": [0.5, 0.4, 0.4]}}}, "in_rev-vdW-DF2": {"apart": {"SiH2N(CH3)2*": "N to 1 Si; Si to 2 Si and 2 Ti; H to 1 Ti", "SiHN(CH3)2*": "N to 1 Si; Si to 2 Si and 1 Ti", "H*": "H to 1 Si"}, "along_the_path": {"before": {"eV_against_the_top_on_the_structures_mesh": -0.19, "parting_Si10–H12_Å": 1.52, "bonded": "N to 1 Si; Si to 3 Si and 1 Ti"}, "top": {"eV_against_the_top_on_the_structures_mesh": 0.0, "parting_Si10–H12_Å": 2.02, "bonded": "N to 1 Si; Si to 4 Si and 1 Ti; H to 1 Si"}, "after": {"eV_against_the_top_on_the_structures_mesh": -0.07, "parting_Si10–H12_Å": 2.77, "bonded": "N to 1 Si; Si to 3 Si and 1 Ti; H to 1 Si"}}, "at_the_top": {"bonds_to_the_slab_Å": {"N5–Si(s)": [1.96], "Si10–Ti(s)": [2.47], "Si10–Si(s)": [2.62, 2.71, 2.76, 2.83], "H12–Si(s)": [1.6]}, "own_bonds_Å": {"C1–N5": 1.49, "N5–C6": 1.49, "N5–Si10": 1.94, "Si10–H11": 1.5}, "bader_charge_e": -0.86, "bader_charges_e": {"C1": 0.28, "N5": -1.49, "C6": 0.27, "Si10": 1.17}, "work_function_eV": {"clean": 4.95, "with_it": 4.22}, "d_band_centre_of_the_bonded_atoms_when_clean_eV": 1.01, "largest_move_of_a_slab_atom_Å": 0.19, "wavenumbers_cm-1": "196i 105 125 177 200 226 233 270 306 330 357 438 497 549 673 715 873 996 1074 1091 1143 1197 1382 1408 1418 1425 1439 1444 1569 2079 2919 2925 2987 2995 3029 3037", "structure_Å": "C1 0.00 0.00 2.31; H2 1.09 0.12 2.41; H3 -0.47 0.02 3.31; H4 -0.20 -0.96 1.83; N5 -0.54 1.12 1.50; C6 -0.12 2.40 2.14; H7 -0.50 2.42 3.17; H8 -0.52 3.25 1.58; H9 0.98 2.46 2.15; Si10 -2.43 1.10 1.08; H11 -3.05 1.38 2.42; H12 -2.40 -0.86 1.59; Si(s) -0.17 0.93 -0.42; Ti(s) -2.71 0.78 -1.36; Si(s) -2.81 3.33 -0.24; Si(s) -5.02 0.69 0.03; Si(s) -2.50 -1.49 0.12"}}, "run_times": ["a search for a fragment's poses with the learned potential PET-MAD (102 atoms): 992 s on 16 vCPUs (Intel Xeon).", "a search for a step's saddles with the learned potential PET-MAD (102 atoms): 2,015 s on 16 vCPUs (Intel Xeon).", "rev-vdW-DF2 search for a saddle and its ends in our DFT code, with the learned potential PET-MAD choosing the steps (102 atoms): 1,134 s on 16 vCPUs (Intel Xeon).", "rev-vdW-DF2 relaxation of a slab in our DFT code (90 atoms): 52 s on 16 vCPUs (Intel Xeon).", "rev-vdW-DF2 single point on a slab in our DFT code, with a search for lower electronic states, 3 runs (90 to 102 atoms): 31 to 379 s each on 16 vCPUs (AMD EPYC, Intel Xeon).", "r²SCAN+rVV10 single point on a slab in our DFT code, with a search for lower electronic states, 2 runs (90 to 102 atoms): 119 to 145 s each on 16 vCPUs (AMD EPYC).", "optB88-vdW single point on a slab in our DFT code, with a search for lower electronic states, 2 runs (90 to 102 atoms): 33 to 55 s each on 16 vCPUs (AMD EPYC).", "RPBE single point on a slab in our DFT code, with a search for lower electronic states, 2 runs (90 to 102 atoms): 42 to 44 s each on 16 vCPUs (AMD EPYC).", "searches for saddles and their ends with a learned potential, and not DFT (102 atoms): 28 s on one shared H100.", "rev-vdW-DF2 force constants of an adsorbate by finite differences in our DFT code, 2 runs (102 atoms): 578 to 1,743 s each on 16 vCPUs (AMD EPYC, Intel Xeon)."]}